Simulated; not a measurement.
{"formula": "La2Al4O9", "space_group": "Pbam", "property": "infrared spectrum", "method": {"name": "r²SCAN, from the harmonic vibrations at Γ and the Born charges", "program": "dft", "known_error": "In our tests of r²SCAN on 200 measured infrared and Raman lines of 41 crystals, half of the frequencies were within 1.6% and nine in ten within 7%, soft ones worst, but no intensity was compared with a measurement."}, "notes": ["By symmetry, the optical modes are 12Ag + 12B1g + 9B2g + 9B3g, seen in Raman spectra alone; 8B1u + 14B2u + 14B3u, seen in infrared spectra alone; and 9Au, seen in neither.", "Only a few kinds of bond are examined in naming a mode's motion, so it may also stretch others.", "The lines are at their harmonic, transverse frequencies, and a negative one is imaginary. Stability away from Γ wasn't calculated. Intensities are areas, averaged over directions and for a mole of the formula as it's written. A relative one has the largest as 100, and is null where symmetry forbids the line. Brackets give the direction of the field that is absorbed. Only the main shares of the kinetic energy are given.", "The remaining notes are on the crystal's structure and ground state.", "The gap in r²SCAN is typically 20 to 30% too narrow, by our tests."], "structure": {"cell": {"a": 7.639, "b": 8.395, "c": 5.666}, "sites": [["La", "4g", 0.1489, 0.325, 0], ["Al", "4e", 0, 0, 0.2588], ["Al", "4h", 0.1425, 0.6612, 0.5], ["O", "2d", 0, 0.5, 0.5], ["O", "4g", 0.1533, 0.0514, 0], ["O", "4h", 0.1479, 0.0727, 0.5], ["O", "8i", 0.103, 0.782, 0.2499]], "relaxed_in": "r²SCAN", "starting_structure": "a calculated one from the Materials Project"}, "values": {"infrared_active_lines": 36, "strongest_line_cm-1": null, "as_calculated_for_the_unstable_structure": {"strongest_line_cm-1": 471, "its_intensity_km_per_mol": 1736, "total_intensity_km_per_mol": 12107, "highest_polar_longitudinal_frequency_cm-1": 980, "lines": [{"frequency_cm-1": -119, "symmetry": "Au", "relative_intensity": null, "raman_active": false, "kinetic_energy": "O 72%, La 22%"}, {"frequency_cm-1": -76, "symmetry": "B1u (∥ c)", "relative_intensity": 12, "raman_active": false, "kinetic_energy": "O 87%"}, {"frequency_cm-1": 59, "symmetry": "B2g", "relative_intensity": null, "raman_active": true, "kinetic_energy": "La 92%"}, {"frequency_cm-1": 66, "symmetry": "B3g", "relative_intensity": null, "raman_active": true, "kinetic_energy": "La 94%"}, {"frequency_cm-1": 121, "symmetry": "Au", "relative_intensity": null, "raman_active": false, "kinetic_energy": "La 78%, O 21%"}, {"frequency_cm-1": 122, "symmetry": "Ag", "relative_intensity": null, "raman_active": true, "kinetic_energy": "La 95%"}, {"frequency_cm-1": 123, "symmetry": "B3u (∥ a)", "relative_intensity": 6, "raman_active": false, "kinetic_energy": "La 51%, O 37%"}, {"frequency_cm-1": 130, "symmetry": "B2u (∥ b)", "relative_intensity": 2, "raman_active": false, "kinetic_energy": "La 53%, O 29%, Al 19%"}, {"frequency_cm-1": 139, "symmetry": "Ag", "relative_intensity": null, "raman_active": true, "kinetic_energy": "La 95%"}, {"frequency_cm-1": 154, "symmetry": "B1u (∥ c)", "relative_intensity": 12, "raman_active": false, "kinetic_energy": "O 42%, La 33%, Al 26%"}, {"frequency_cm-1": 157, "symmetry": "B3u (∥ a)", "relative_intensity": 1, "raman_active": false, "kinetic_energy": "O 45%, La 38%, Al 17%"}, {"frequency_cm-1": 164, "symmetry": "B2u (∥ b)", "relative_intensity": 0, "raman_active": false, "kinetic_energy": "O 56%, La 32%"}, {"frequency_cm-1": 170, "symmetry": "B1g", "relative_intensity": null, "raman_active": true, "kinetic_energy": "La 90%"}, {"frequency_cm-1": 171, "symmetry": "B2u (∥ b)", "relative_intensity": 32, "raman_active": false, "kinetic_energy": "O 44%, La 41%"}, {"frequency_cm-1": 176, "symmetry": "Au", "relative_intensity": null, "raman_active": false, "kinetic_energy": "O 57%, Al 43%"}, {"frequency_cm-1": 182, "symmetry": "B1g", "relative_intensity": null, "raman_active": true, "kinetic_energy": "La 93%"}, {"frequency_cm-1": 199, "symmetry": "B3u (∥ a)", "relative_intensity": 28, "raman_active": false, "kinetic_energy": "La 46%, O 30%, Al 25%"}, {"frequency_cm-1": 226, "symmetry": "B3g", "relative_intensity": null, "raman_active": true, "kinetic_energy": "O 66%, Al 30%"}, {"frequency_cm-1": 251, "symmetry": "B3u (∥ a)", "relative_intensity": 0, "raman_active": false, "kinetic_energy": "O 64%, Al 34%"}, {"frequency_cm-1": 252, "symmetry": "B2g", "relative_intensity": null, "raman_active": true, "kinetic_energy": "O 51%, Al 49%"}, {"frequency_cm-1": 259, "symmetry": "B1g", "relative_intensity": null, "raman_active": true, "kinetic_energy": "O 86%"}, {"frequency_cm-1": 272, "symmetry": "Ag", "relative_intensity": null, "raman_active": true, "kinetic_energy": "O 90%"}, {"frequency_cm-1": 274, "symmetry": "B2u (∥ b)", "relative_intensity": 0, "raman_active": false, "kinetic_energy": "O 59%, Al 40%"}, {"frequency_cm-1": 279, "symmetry": "B3u (∥ a)", "relative_intensity": 0, "raman_active": false, "kinetic_energy": "O 53%, Al 44%"}, {"frequency_cm-1": 288, "symmetry": "Au", "relative_intensity": null, "raman_active": false, "kinetic_energy": "O 83%, Al 17%"}, {"frequency_cm-1": 289, "symmetry": "B3g", "relative_intensity": null, "raman_active": true, "kinetic_energy": "Al 79%, O 20%", "motion": "stretches Al–O"}, {"frequency_cm-1": 295, "symmetry": "B2u (∥ b)", "relative_intensity": 1, "raman_active": false, "kinetic_energy": "O 48%, Al 44%"}, {"frequency_cm-1": 299, "symmetry": "B2g", "relative_intensity": null, "raman_active": true, "kinetic_energy": "O 55%, Al 45%"}, {"frequency_cm-1": 305, "symmetry": "B1u (∥ c)", "relative_intensity": 8, "raman_active": false, "kinetic_energy": "O 79%, Al 20%"}, {"frequency_cm-1": 312, "symmetry": "Ag", "relative_intensity": null, "raman_active": true, "kinetic_energy": "O 56%, Al 43%"}, {"frequency_cm-1": 322, "symmetry": "B2g", "relative_intensity": null, "raman_active": true, "kinetic_energy": "O 51%, Al 46%"}, {"frequency_cm-1": 328, "symmetry": "B3u (∥ a)", "relative_intensity": 23, "raman_active": false, "kinetic_energy": "O 71%, Al 26%", "motion": "stretches Al–O"}, {"frequency_cm-1": 328, "symmetry": "B3g", "relative_intensity": null, "raman_active": true, "kinetic_energy": "O 91%"}, {"frequency_cm-1": 338, "symmetry": "Au", "relative_intensity": null, "raman_active": false, "kinetic_energy": "O 93%"}, {"frequency_cm-1": 356, "symmetry": "B2u (∥ b)", "relative_intensity": 31, "raman_active": false, "kinetic_energy": "O 62%, Al 35%"}, {"frequency_cm-1": 357, "symmetry": "B3g", "relative_intensity": null, "raman_active": true, "kinetic_energy": "O 81%, Al 19%"}, {"frequency_cm-1": 358, "symmetry": "B1g", "relative_intensity": null, "raman_active": true, "kinetic_energy": "Al 52%, O 45%"}, {"frequency_cm-1": 372, "symmetry": "Ag", "relative_intensity": null, "raman_active": true, "kinetic_energy": "O 97%"}, {"frequency_cm-1": 373, "symmetry": "B2g", "relative_intensity": null, "raman_active": true, "kinetic_energy": "O 74%, Al 23%"}, {"frequency_cm-1": 382, "symmetry": "B1u (∥ c)", "relative_intensity": 9, "raman_active": false, "kinetic_energy": "O 97%"}, {"frequency_cm-1": 384, "symmetry": "B1g", "relative_intensity": null, "raman_active": true, "kinetic_energy": "O 84%"}, {"frequency_cm-1": 388, "symmetry": "B3u (∥ a)", "relative_intensity": 11, "raman_active": false, "kinetic_energy": "O 75%, Al 25%"}, {"frequency_cm-1": 391, "symmetry": "Au", "relative_intensity": null, "raman_active": false, "kinetic_energy": "O 68%, Al 32%"}, {"frequency_cm-1": 392, "symmetry": "B2g", "relative_intensity": null, "raman_active": true, "kinetic_energy": "O 84%, Al 16%"}, {"frequency_cm-1": 399, "symmetry": "B3g", "relative_intensity": null, "raman_active": true, "kinetic_energy": "O 50%, Al 49%", "motion": "stretches Al–O"}, {"frequency_cm-1": 404, "symmetry": "B3g", "relative_intensity": null, "raman_active": true, "kinetic_energy": "Al 67%, O 33%"}, {"frequency_cm-1": 407, "symmetry": "B2u (∥ b)", "relative_intensity": 2, "raman_active": false, "kinetic_energy": "Al 57%, O 39%", "motion": "stretches Al–O"}, {"frequency_cm-1": 409, "symmetry": "B3u (∥ a)", "relative_intensity": 46, "raman_active": false, "kinetic_energy": "O 77%, Al 23%"}, {"frequency_cm-1": 414, "symmetry": "B2u (∥ b)", "relative_intensity": 0, "raman_active": false, "kinetic_energy": "O 78%, Al 20%"}, {"frequency_cm-1": 423, "symmetry": "B1u (∥ c)", "relative_intensity": 0, "raman_active": false, "kinetic_energy": "O 55%, Al 43%"}, {"frequency_cm-1": 423, "symmetry": "B2g", "relative_intensity": null, "raman_active": true, "kinetic_energy": "Al 69%, O 30%", "motion": "stretches Al–O"}, {"frequency_cm-1": 452, "symmetry": "Ag", "relative_intensity": null, "raman_active": true, "kinetic_energy": "O 80%, Al 19%"}, {"frequency_cm-1": 452, "symmetry": "B2u (∥ b)", "relative_intensity": 71, "raman_active": false, "kinetic_energy": "O 91%"}, {"frequency_cm-1": 471, "symmetry": "B1u (∥ c)", "relative_intensity": 100, "raman_active": false, "kinetic_energy": "O 56%, Al 44%", "motion": "stretches Al–O"}, {"frequency_cm-1": 472, "symmetry": "B1g", "relative_intensity": null, "raman_active": true, "kinetic_energy": "O 81%, Al 16%"}, {"frequency_cm-1": 476, "symmetry": "Au", "relative_intensity": null, "raman_active": false, "kinetic_energy": "O 52%, Al 48%", "motion": "stretches Al–O"}, {"frequency_cm-1": 487, "symmetry": "Ag", "relative_intensity": null, "raman_active": true, "kinetic_energy": "O 79%, Al 20%"}, {"frequency_cm-1": 495, "symmetry": "B3u (∥ a)", "relative_intensity": 40, "raman_active": false, "kinetic_energy": "O 63%, Al 34%"}, {"frequency_cm-1": 499, "symmetry": "Ag", "relative_intensity": null, "raman_active": true, "kinetic_energy": "Al 73%, O 26%"}, {"frequency_cm-1": 533, "symmetry": "B2u (∥ b)", "relative_intensity": 59, "raman_active": false, "kinetic_energy": "O 79%, Al 19%"}, {"frequency_cm-1": 535, "symmetry": "B1g", "relative_intensity": null, "raman_active": true, "kinetic_energy": "O 51%, Al 48%"}, {"frequency_cm-1": 559, "symmetry": "B3u (∥ a)", "relative_intensity": 3, "raman_active": false, "kinetic_energy": "Al 51%, O 48%"}, {"frequency_cm-1": 561, "symmetry": "B2g", "relative_intensity": null, "raman_active": true, "kinetic_energy": "O 91%", "motion": "stretches Al–O"}, {"frequency_cm-1": 564, "symmetry": "B3g", "relative_intensity": null, "raman_active": true, "kinetic_energy": "O 94%", "motion": "stretches Al–O"}, {"frequency_cm-1": 569, "symmetry": "Ag", "relative_intensity": null, "raman_active": true, "kinetic_energy": "O 52%, Al 48%"}, {"frequency_cm-1": 570, "symmetry": "B1g", "relative_intensity": null, "raman_active": true, "kinetic_energy": "O 85%", "motion": "stretches Al–O"}, {"frequency_cm-1": 576, "symmetry": "B1u (∥ c)", "relative_intensity": 1, "raman_active": false, "kinetic_energy": "O 94%", "motion": "stretches Al–O"}, {"frequency_cm-1": 588, "symmetry": "Au", "relative_intensity": null, "raman_active": false, "kinetic_energy": "O 87%", "motion": "stretches Al–O"}, {"frequency_cm-1": 590, "symmetry": "B1g", "relative_intensity": null, "raman_active": true, "kinetic_energy": "Al 65%, O 35%"}, {"frequency_cm-1": 602, "symmetry": "Ag", "relative_intensity": null, "raman_active": true, "kinetic_energy": "Al 51%, O 48%", "motion": "stretches Al–O"}, {"frequency_cm-1": 605, "symmetry": "B3u (∥ a)", "relative_intensity": 5, "raman_active": false, "kinetic_energy": "O 73%, Al 26%"}, {"frequency_cm-1": 621, "symmetry": "B1g", "relative_intensity": null, "raman_active": true, "kinetic_energy": "O 67%, Al 32%"}, {"frequency_cm-1": 639, "symmetry": "B2u (∥ b)", "relative_intensity": 5, "raman_active": false, "kinetic_energy": "O 56%, Al 44%"}, {"frequency_cm-1": 708, "symmetry": "B2g", "relative_intensity": null, "raman_active": true, "kinetic_energy": "O 61%, Al 39%", "motion": "stretches Al–O"}, {"frequency_cm-1": 712, "symmetry": "B3g", "relative_intensity": null, "raman_active": true, "kinetic_energy": "O 61%, Al 39%", "motion": "stretches Al–O"}, {"frequency_cm-1": 720, "symmetry": "B1u (∥ c)", "relative_intensity": 72, "raman_active": false, "kinetic_energy": "O 63%, Al 37%", "motion": "stretches Al–O"}, {"frequency_cm-1": 720, "symmetry": "Au", "relative_intensity": null, "raman_active": false, "kinetic_energy": "O 67%, Al 33%", "motion": "stretches Al–O"}, {"frequency_cm-1": 737, "symmetry": "B2u (∥ b)", "relative_intensity": 2, "raman_active": false, "kinetic_energy": "O 83%, Al 17%", "motion": "stretches Al–O"}, {"frequency_cm-1": 739, "symmetry": "B3u (∥ a)", "relative_intensity": 51, "raman_active": false, "kinetic_energy": "O 82%, Al 18%", "motion": "stretches Al–O"}, {"frequency_cm-1": 746, "symmetry": "B2u (∥ b)", "relative_intensity": 21, "raman_active": false, "kinetic_energy": "O 67%, Al 33%", "motion": "stretches Al–O"}, {"frequency_cm-1": 770, "symmetry": "B3u (∥ a)", "relative_intensity": 12, "raman_active": false, "kinetic_energy": "O 74%, Al 25%", "motion": "stretches Al–O"}, {"frequency_cm-1": 771, "symmetry": "Ag", "relative_intensity": null, "raman_active": true, "kinetic_energy": "O 76%, Al 24%", "motion": "stretches Al–O"}, {"frequency_cm-1": 780, "symmetry": "B1g", "relative_intensity": null, "raman_active": true, "kinetic_energy": "O 76%, Al 23%", "motion": "stretches Al–O"}, {"frequency_cm-1": 829, "symmetry": "Ag", "relative_intensity": null, "raman_active": true, "kinetic_energy": "O 86%", "motion": "stretches Al–O"}, {"frequency_cm-1": 861, "symmetry": "B1g", "relative_intensity": null, "raman_active": true, "kinetic_energy": "O 77%, Al 22%", "motion": "stretches Al–O"}, {"frequency_cm-1": 953, "symmetry": "B2u (∥ b)", "relative_intensity": 22, "raman_active": false, "kinetic_energy": "O 82%, Al 18%", "motion": "stretches Al–O"}, {"frequency_cm-1": 962, "symmetry": "B3u (∥ a)", "relative_intensity": 7, "raman_active": false, "kinetic_energy": "O 81%, Al 19%", "motion": "stretches Al–O"}]}}, "ground_state": {"method": "r²SCAN", "program": "dft", "energy_above_hull_meV_per_atom": 115, "magnetic_order": "none"}, "notes_on_the_results": {"notes": ["No line or strength counts as a value, since the structure is unstable.", "The Born charges, as means over directions and each element's atoms, are 4.11 for La, 2.79 for Al and −2.16 for O. A line's dipole needn't follow from the mean Born charges, since their principal values run from 3.39 to 5.31 for La and from −3.23 to −1.44 for O.", "An imaginary frequency means that in r²SCAN the crystal would distort along that vibration. Moving the atoms along the vibration at 119i cm⁻¹ would lower the space group to P2_12_12."]}, "run_times": {"this_property": ["r²SCAN DFPT Γ-point phonons, permittivity and Born charges with their ground state (30 atoms, 24 k-points, further k-points of its own for the field's response): 46 s on 16 vCPUs (AMD EPYC)."]}}